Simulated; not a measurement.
{"formula": "KIr2F11", "space_group": "I4/mcm", "property": "Mössbauer parameters", "of": {"nucleus": "193Ir"}, "method": {"name": "r²SCAN", "program": "dft", "known_error": "These runs use the DFT code's usual PAW data, as the ground state did."}, "notes": ["The hyperfine field rests on the calculated magnetic order, leaves out its orbital and dipolar parts, which can be as large, and isn't given as a value. It has hardly been tested at this nucleus, and may be several times off.", "Spin–orbit coupling is left out, which can move the gradients at and beside Ir. In our tests it moved some heavy elements' by next to nothing, and Bi's in Bi₂Se₃ by over half.", "The gradients are those of the magnetic state, whose order, uneven filling of the orbitals or slight distortion can give a site a gradient or an asymmetry that the structure's symmetry forbids.", "The gradient at Ir depends on how its open d shell is filled, which spin–orbit coupling, left out here, can change. In our tests on four salts of Fe with nearly degenerate d orbitals, the splittings were mostly 1.6 to 3 times too large.", "The remaining notes are on the crystal's structure and ground state.", "The ground state's two gaps alone don't show whether spin–orbit coupling has inverted the bands.", "With spin–orbit coupling a gap in r²SCAN is usually too narrow, unless the bands are inverted, so it needn't be nearer the real one than the gap without.", "The magnetic orders were compared without spin–orbit coupling, which is strong on Ir, and can change which is lowest.", "r²SCAN can choose the wrong magnetic order, or give one to a crystal that really has none."], "caution": "The crystal's structure or ground state is in some doubt; see the notes after the results.", "structure": {"cell": {"a": 9.303, "c": 11.044}, "sites": [["K", "4a", 0, 0, 0.25], ["Ir", "8h", 0.1508, 0.6508, 0], ["F", "4d", 0, 0.5, 0], ["F", "8h", 0.2914, 0.7914, 0], ["F", "32m", 0.0515, 0.2473, 0.3795]], "relaxed_in": "r²SCAN", "starting_structure": "a calculated one from the Alexandria database"}, "values": {"sites": {"Ir": {"isomer_shift_mm_per_s": -0.55, "quadrupole_splitting_mm_per_s": 0.26, "Vzz_1e21_V_per_m2": 1.67, "asymmetry": 0.25, "Vzz_axis": "at right angles to c (towards a neighbouring F)", "contact_hyperfine_field_T": null}}}, "ground_state": {"method": "r²SCAN", "program": "dft", "energy_above_hull_meV_per_atom": 17, "magnetic_order": "antiferromagnetic", "kind_of_order_is_decided_in_this_method": false}, "notes_on_the_results": {"notes": ["The parameters are for atoms at rest. Velocities are for the γ ray of 73 keV. The splitting has the sign of eQVzz, for the ground level's tabulated quadrupole moment Q of +751 mb (Stone, IAEA, INDC(NDS)-0833, 2021).", "At Ir the calculation gives a contact hyperfine field of size 74.5 T.", "By Löwdin's projections in the DFT code, Ir's d orbitals hold 6.40 electrons, and dxy + dx²−y² − (dxz + dyz)/2 − dz² is −0.26, with z along the axis of Vzz. These counts move charge from anions to cations, so they compare only between sites with like neighbours, and to about 0.03 electron. A positive imbalance makes Vzz more positive, but uneven p orbitals, which aren't counted, often outweigh it.", "The isomer shift is against Ir metal, from the density at the nucleus by a straight line that is fitted to the measured shifts of 7 sites. So few sites make the known error itself unsure, and five of them are complex ions, which we calculated in salts of our own choice.", "The remaining notes are on the crystal's structure and ground state.", "The crystal's relaxation began in space group Ibam with 28 atoms in the primitive cell, and ended within 0.03 Å of the higher symmetry of space group I4/mcm.", "The magnetic order is undecided, since the lowest states are too close to rank with confidence.", "The gap depends on the order: in r²SCAN and on the same k-points, another state, with a net moment of 4.0 μB per formula unit, has a gap that is 0.17 eV narrower.", "Without a U, the gap in r²SCAN of a compound with moments on an open d shell can be several times too narrow.", "By the formula's charges, its Ir has four 5d electrons, and in an octahedron spin–orbit coupling usually leaves such an ion with no moment (J = 0). So the real crystal may well have no moments on Ir, and no order of them. In our tests K₂OsBr₆ and Ba₂YIrO₆ kept their moments even with the coupling, though both are really non-magnetic (Warzanowski et al., doi:10.1103/PhysRevB.108.125120, 2023; and Hammerath et al., arXiv:1707.06027, 2017)."]}, "run_times": {"this_property": ["r²SCAN single point with electric field gradients (28 atoms, 96 k-points, spin-polarised): 2.0 min on 4 vCPUs (Intel Xeon).", "r²SCAN single point (28 atoms, 96 k-points, spin-polarised): 41 s on 16 vCPUs (AMD EPYC).", "Together these used 19 vCPU-minutes."]}}